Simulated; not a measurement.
{"formula": "Ta", "space_group": "Im-3m", "property": "the elastic constants, and the bulk, shear and Young's moduli", "method": {"name": "small strains, starting from the crystal as relaxed in rVV10", "program": "VASP 6.6.1", "run_in": "rVV10", "as_run": ["VASP strained the relaxed crystal, in rVV10."], "in_general": "The cell is strained slightly along each independent direction, its atoms are relaxed, and the elastic constants are read from the stresses, in the ground state's own method and magnetic order. The moduli are Hill's means for a dense polycrystal at 0 K. They say how a perfect crystal gives at first, and nothing of when it yields or breaks. Our DFT code, VASP or ABINIT gives the forces and stresses, and our own scripts fit the constants to them. Outside our DFT code they also relax the atoms, and they correct VASP's stress for its cutoff."}, "notes": ["VASP strained the relaxed crystal, in rVV10."], "structure": {"cell": {"a": 3.339}, "sites": [["Ta", "2a", 0, 0, 0]], "relaxed_in": "rVV10", "starting_structure": "a measured one from the Crystallography Open Database"}, "values": {"bulk_modulus_in_GPa": 196, "shear_modulus_in_GPa": 66, "Young's_modulus_in_GPa": 179}, "notes_on_the_results": {"notes": ["Elastic constants in GPa (atoms relaxed under strains of about 2%): C₁₁ = 260, C₁₂ = 165, C₄₄ = 83.0.", "A polycrystal, by Hill's mean: bulk modulus 196 GPa, shear modulus 66.3 GPa, Young's modulus 179 GPa, Poisson's ratio 0.35."]}, "run_times": {"this_calculation": ["The learned potential PET-OMat, finite-difference Hessian to precondition DFT's relaxation, 2 runs (1 atom): 1 s each on 4 vCPUs (AMD EPYC).", "VASP, rVV10 relaxation in a fixed cell for the elastic constants, 2 runs (1 atom, 28×28×28 k-mesh, 1 step): 68 to 78 s each on 16 vCPUs.", "Together these used 39 vCPU-minutes."]}}